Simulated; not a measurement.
{"formula": "LaPtAuSn2", "space_group": "P2_1/m", "property": "electric field gradients and quadrupole couplings", "method": {"name": "r²SCAN", "program": "dft", "known_error": "These runs use's own PAW data, which differ from the ground state's."}, "notes": ["The gradients are for atoms at rest. Vzz is the tensor's principal value of largest size. A coupling is the size of eQVzz/h, for the isotope's tabulated quadrupole moment Q (Stone, IAEA, INDC(NDS)-0833, 2021). A site's number counts its element's sites in the structure's order.", "Spin–orbit coupling is left out, which can move the gradients at and beside Pt, Au and Sn. In our tests it moved some heavy elements' by next to nothing, and Bi's in Bi₂Se₃ by over half.", "We haven't compared a gradient at Pt with measurement, so the known error doesn't cover it."], "caution": "Some of these results are doubtful; see the notes after them.", "structure": {"cell": {"a": 4.667, "b": 4.652, "c": 10.795, "beta": 90.69}, "sites": [["La", "2e", 0.2389, 0.25, 0.2479], ["Pt", "2e", 0.2509, 0.25, 0.6212], ["Au", "2e", 0.78, 0.25, 0.0006], ["Sn", "2e", 0.278, 0.25, 0.8626], ["Sn", "2e", 0.7482, 0.25, 0.5003]], "relaxed_in": "r²SCAN", "starting_structure": "a calculated one from the Open Quantum Materials Database"}, "values": {"sites": {"La": {"Vzz_1e21_V_per_m2": 4.1, "asymmetry": 0.04, "isotope": "139La", "quadrupole_coupling_size_MHz": 20.4, "highest_NQR_line_MHz": 4.38}, "Pt": {"Vzz_1e21_V_per_m2": -3.54, "asymmetry": 0.25}, "Au": {"Vzz_1e21_V_per_m2": -13.3, "asymmetry": 0.11, "Vzz_axis": "along c", "isotope": "197Au", "quadrupole_coupling_size_MHz": 175, "highest_NQR_line_MHz": 87.9}, "Sn1": {"Vzz_1e21_V_per_m2": -1.54, "asymmetry": 0.05}, "Sn2": {"Vzz_1e21_V_per_m2": -9.22, "asymmetry": 0.06}}}, "ground_state": {"method": "r²SCAN", "program": "dft", "energy_above_hull_meV_per_atom": 0, "magnetic_order": "none"}, "notes_on_the_results": {"notes": ["By Löwdin's projections in the DFT code, Au's d orbitals hold 9.64 electrons, and dxy + dx²−y² − (dxz + dyz)/2 − dz² is +0.02, with z along the axis of Vzz. These counts move charge from anions to cations, so they compare only between sites with like neighbours, and to about 0.03 electron. A positive imbalance makes Vzz more positive, but uneven p orbitals, which aren't counted, often outweigh it.", "The gradient at Pt is what is left of large parts that cancel.", "The gradient at Au is less sure than the known error says. Those of linear gold(I) were 11 to 38% too small, and those of square-planar gold(III) up to 1.9 mm/s off, most of all where the measured one is near zero.", "At La, Pt, Sn1 and Sn2, a coarser mesh of k-points may change the gradient by up to a quarter, or by 0.04 × 10²¹ V/m² where it is small."]}, "run_times": {"this_property": ["r²SCAN single point with electric field gradients (10 atoms, 1,690 k-points): 1.7 min on 16 vCPUs (Intel Xeon).", "r²SCAN single point with electric field gradients on a coarser k-mesh as a check (10 atoms, 784 k-points): 3.9 min on 4 vCPUs (Intel Xeon).", "r²SCAN single point (10 atoms, 384 k-points): 17 s on 16 vCPUs (AMD EPYC).", "Together these used 47 vCPU-minutes."]}}